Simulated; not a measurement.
{"formula": "Tl2InNpBr8", "space_group": "P2/m", "property": "orbital make-up of the electronic states", "method": {"name": "r²SCAN+U (U = 1 eV on Np), with Löwdin's projections of the states", "program": "dft", "known_error": "We haven't tested it with a U on an f shell, and without a U another choice of orbitals often changes a share by 10 to 60% of itself, and typically moves a centre by 0.1 eV, or by 0.3 for an early metal's d and 0.7 for a metal's p."}, "notes": ["The DFT code projects the states on free atoms' orbitals, made orthogonal by Löwdin's method, and our own script averages over energy, so counts and shares are approximate.", "A shell's centre is the mean energy of the middle 80% of its filled states, over all its element's atoms, and its marks are the means around their 10% and 90% points. Its count includes its share of the bonds, so a formally empty shell has one too.", "Energies are from the valence-band top, and states are counted down to −12 eV, or −17 for Tl 6s, Tl 6p, In 5s, In 5p, Np 6d and Br 4p. A shell may have gaps between its marks, so its centre is a mean and needn't be a level. Weight in a distant band can pull a mark far out, and the centre too.", "The U lowers the filled states of the shell that it acts on and raises the empty ones, so these figures depend on its size.", "In reality the 5f states of Np are much changed by spin–orbit coupling and by correlation, which are left out, so their figures are only a rough guide.", "The shares of the highest filled and the lowest empty state are means over any states that are degenerate with them. Those within 0.3 eV can differ, since a flatter band nearby can outweigh that state.", "The rest of the states lies in shells that aren't named, such as most elements' outer s, or in no orbital, as between the atoms. Most metals' empty p shells aren't projected on, so their neighbours' counts and shares take in part of that weight.", "The d shell of Np is wide enough to take in part of the neighbours' states, so its weight in the filled states can be too high.", "These states are calculated without spin–orbit coupling, which would split Br 4p, In 5p and Tl 6p.", "The remaining notes are on the crystal's structure and ground state.", "The ground state's moments on neptunium are the spins alone, without the orbital moments that spin–orbit coupling brings. The real moments on neptunium, and their order, may be quite different, or they may vanish.", "With spin–orbit coupling a gap in r²SCAN+U is usually too narrow, so it needn't be nearer the real one than the gap without.", "r²SCAN+U can choose the wrong magnetic order, or give one to a crystal that really has none."], "caution": "The crystal's structure or ground state is in some doubt; see the notes after the results.", "values": {"filled_shells": {"Tl 6s": {"electrons_per_atom": 1.9, "centre_eV": -4.05, "lower_mark_eV": -5.3, "upper_mark_eV": -1.0}, "Tl 6p": {"electrons_per_atom": 0.8, "centre_eV": null, "lower_mark_eV": null, "upper_mark_eV": -1.7}, "In 5s": {"electrons_per_atom": 0.9, "centre_eV": -6.46, "lower_mark_eV": -13.6, "upper_mark_eV": -4.9}, "In 5p": {"electrons_per_atom": 1.4, "centre_eV": null, "lower_mark_eV": null, "upper_mark_eV": -3.1}, "Np 6d": {"electrons_per_atom": 1.6, "centre_eV": null, "lower_mark_eV": null, "upper_mark_eV": -1.9}, "Np 5f": {"electrons_per_atom": 4.2, "centre_eV": -0.43, "lower_mark_eV": -1.8, "upper_mark_eV": -0.1}, "Br 4p": {"electrons_per_atom": 5.3, "centre_eV": -2.28, "lower_mark_eV": -3.9, "upper_mark_eV": -1.2}}, "shares_within_0.3_eV_of_the_valence_band_top_percent": {"Np 5f": 81, "Br 4p": 17, "Tl 6s": 1, "Tl 6p": 1, "the rest": 1}, "shares_within_0.3_eV_of_the_conduction_band_bottom_percent": {"In 5s": 40, "Br 4p": 28, "Np 6d": 13, "Tl 6p": 11, "Tl 6s": 1, "the rest": 7}, "shares_of_the_highest_filled_state_percent": {"Np 5f": 69, "Br 4p": 25, "Tl 6s": 3, "Tl 6p": 2, "the rest": 1}, "shares_of_the_lowest_empty_state_percent": {"In 5s": 37, "Br 4p": 24, "Tl 6p": 17, "Np 6d": 15, "Tl 6s": 1, "the rest": 7}, "other_spins_edge_below_the_valence_band_top_eV": 0.67, "other_spins_edge_above_the_conduction_band_bottom_eV": 0.08, "top_and_bottom_have_opposite_spins": false}, "structure": {"cell": {"a": 6.979, "b": 8.587, "c": 7.491, "beta": 91.66}, "sites": [["Tl", "2i", 0, 0.2378, 0], ["In", "1g", 0.5, 0, 0.5], ["Np", "1h", 0.5, 0.5, 0.5], ["Br", "2m", 0.3136, 0, 0.1992], ["Br", "2n", 0.2731, 0.5, 0.1719], ["Br", "4o", 0.2657, 0.2384, 0.6261]], "relaxed_in": "r²SCAN+U (U = 1 eV on Np)", "starting_structure": "a calculated one from the Alexandria database"}, "ground_state": {"method": "r²SCAN+U", "program": "dft", "energy_above_hull_meV_per_atom": 75, "magnetic_order": "ferromagnetic", "kind_of_order_is_decided_in_this_method": false}, "notes_on_the_results": {"notes": ["Part of Tl 6p lies far down, among the s bands, which pull its lower mark down to −14.5 eV, and can pull its centre too, which comes out at −4.49 eV, so neither is given as a value.", "Part of In 5p lies far down, among the s bands, which pull its lower mark down to −14.7 eV, and can pull its centre too, which comes out at −6.90 eV, so neither is given as a value.", "Part of Np 6d lies far down, among the s bands, which pull its lower mark down to −14.5 eV, and can pull its centre too, which comes out at −4.35 eV, so neither is given as a value.", "The remaining notes are on the crystal's structure and ground state.", "The magnetic order is undecided, since the lowest states are too close to rank with confidence.", "The gap depends on the order: in r²SCAN+U and on the same k-points, another state, with opposed spins and no net moment, has a gap that is 0.05 eV wider.", "The electrons with a U may settle in several states, and this is the lowest that a search found in this cell."]}, "run_times": {"this_property": ["r²SCAN+U single point with density of states (12 atoms, 48 k-points, 448-point k-mesh for the density of states, spin-polarised): 90 s on 16 vCPUs (Intel Xeon)."]}}